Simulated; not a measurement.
{"step": "CH3CHCHC* → CH2CHCHC* + H*", "face": "ZrSi₂(021)", "about": "Part of a network of reactions for the thermal atomic layer deposition of ZrSi2 on itself. The slab was cut from the crystal at rev-vdW-DF2's lattice (a = 3.698, b = 14.789, c = 3.674 Å), and is 8.9 Å thick, with its lowest 56% of atoms held and Si outermost. In rev-vdW-DF2 it had the lowest surface energy, by only 2.8%, of 36 endings of 9 low-index faces that aren't polar, each in its smallest cell, at chemical potentials midway between those of the film's equilibria with its two neighbouring solids. In rev-vdW-DF2's tests of this slab with Cl, CO and an adatom, a finer k-mesh than the energies' moved an energy of adsorption by up to 0.02 eV (1.3%), a wider cell (where the site was the same) by 0.03 eV (2.3%), and more held layers by 0.10 eV (7.1%), where the percentages are of those energies' mean size. By rev-vdW-DF2's static energies this ending would take up more Si even at the film's Si-poor limit, so a lone fragment here binds to a face that would probably be partly covered.", "method": "Plane-wave PAW DFT in our DFT code. rev-vdW-DF2 made the structures and vibrations, from starts that learned potentials proposed, and r²SCAN+rVV10, optB88-vdW and RPBE are single points on those structures. optB88-vdW is close kin to rev-vdW-DF2, so their agreement shows little, and RPBE has no dispersion, so it binds large fragments too weakly. A star marks what is adsorbed. Each fragment is alone in its cell on a clean face, where a film that grows is crowded and rough. Energies are electronic, with no zero-point energy unless they say so. The slab is Zr18Si36, with its lowest 30 atoms held, in a cell of 0.92 nm² by 25 Å, with a dipole correction. Its k-mesh is 2×2 shifted for structures and 3×3 for energies, which are extrapolated from a Gaussian smearing of 0.2 eV. Each energy had a search for lower electronic states. rev-vdW-DF2's also tested for a magnet, and the other methods have spin only where it found one. Wavenumbers are with the slab held still, so by the reduced mass the stretch of a bond to one of its atoms is too low, by up to about half where that atom is much the lighter. Reactants and products are each at their lowest found, and apart, from runs that aren't among those timed here. Atoms count as bonded within 1.22 times the sum of their covalent radii plus 0.1 Å, and hollows of different stacking aren't told apart.", "search": "The learned potential PET-MAD began 18 scans and 40 guesses with the bonds half made, and refined the lowest, which it also tried at 24 other places. Another learned potential climbed from 32 copies of the lowest tops. DFT tried 3 of the lowest paths, and a lower one may exist. Moves between sites and conformers are taken to be faster than the step. One calculator jumped between all these structures, which is the likely cause of any warning on its trajectory's energy.", "known_errors": ["Against 15 barriers of small molecules on Ru, Rh, Ir and NiAl, derived from measurements (three are those of functionals that match molecular beams, one of them RPBE), the mean absolute error was 0.41 eV (46% of the mean size) in rev-vdW-DF2, 0.50 (55%) in r²SCAN+rVV10, 0.35 (39%) in optB88-vdW and 0.16 (18%) in RPBE. On average rev-vdW-DF2 put the 7 from the gas 0.56 eV (77%) too low, the 5 splittings on the surface 0.29 eV (31%) too low and the 3 recombinations 0.28 eV (22%) too high. In rev-vdW-DF2, 29 differences between them of over 0.2 eV (0.87 on average) were 58% off, and 86% had the right sign. So rev-vdW-DF2 missed our pass mark (0.2 eV and 25%, with differences under 50% off and 85% right in sign). RPBE met it. Trends between faces are barely tested. No measured case had a halogen, a precursor or a large ligand, or was on Mo or a silicide.", "A random 162 steps were searched again on PET-MAD alone, about three times as hard and from another seed. In rev-vdW-DF2 its top was over 0.1 eV lower (about 14% of a typical barrier) in 24, and that much higher in 11. Only 10 of the lower ones were converged saddles that lead to the products, and those were at most 0.5 eV lower.", "As a test of the program alone, VASP made r²SCAN+rVV10 single points on the same structures for 1099 steps of smaller fragments without spin. Its barriers differed from our DFT code's by a mean 0.004 eV (0.6% of their mean size), and by at most 0.03."], "outcome": "The top is a saddle that was converged on DFT's forces, with a negative curvature along its mode. DFT relaxations from its two sides gave the structures before and after it. Those could stop at 0.05 eV/Å, so either may be a shelf and no true minimum.", "top_above_the_reactants_eV": {"rev-vdW-DF2": 1.41, "r²SCAN+rVV10": 1.48, "optB88-vdW": 1.4, "RPBE": 1.37, "range": "0.11 eV, 8% of their mean size (0.08 eV without RPBE)"}, "reaction_energy_eV": {"rev-vdW-DF2": -0.15, "r²SCAN+rVV10": -0.33, "optB88-vdW": -0.11, "RPBE": -0.14, "range": "0.22 eV, 121% of their mean size (0.22 eV without RPBE)", "signs": "agree"}, "rates": {"about": "By transition-state theory, at kT/h over the highest in free energy of the top and the two sides, with no tunnelling, diffusion or count of equivalent paths. Where two fragments meet, a constant is per site, and is to be multiplied by both coverages. The adsorbate's atoms vibrate harmonically on a rigid slab, with imaginary modes and those under 50 cm⁻¹ raised to that, which understates the entropy of what is loosely bound.", "°C": [200, 300, 400], "forward": {"rev-vdW-DF2_zero_point_change_to_the_top_eV": -0.18, "rev-vdW-DF2_prefactor_over_the_top_at_300_°C_per_s": "1.2e+13", "log10_rate_constant_per_s": {"rev-vdW-DF2": [-0.1, 2.2, 3.9], "r²SCAN+rVV10": [-0.9, 1.6, 3.4], "optB88-vdW": [0.0, 2.4, 4.0], "RPBE": [0.3, 2.6, 4.2], "range": [1.2, 1.0, 0.8], "range_without_RPBE": [0.9, 0.8, 0.6]}}, "backward": {"rev-vdW-DF2_zero_point_change_to_the_top_eV": -0.06, "rev-vdW-DF2_prefactor_over_the_top_at_300_°C_per_s": "9.6e+12", "log10_rate_constant_per_s": {"rev-vdW-DF2": [-3.1, -0.3, 1.8], "r²SCAN+rVV10": [-5.8, -2.5, -0.1], "optB88-vdW": [-2.6, 0.2, 2.1], "RPBE": [-2.6, 0.2, 2.1], "range": [3.2, 2.7, 2.2], "range_without_RPBE": [3.2, 2.7, 2.2]}}}, "in_rev-vdW-DF2": {"apart": {"CH3CHCHC*": "C to 1 Si and 2 Zr; C to 1 Zr; C to 1 Si", "CH2CHCHC*": "C to 2 Si and 2 Zr; C to 1 Si and 1 Zr", "H*": "H to 1 Si and 1 Zr"}, "along_the_path": {"before": {"eV_against_the_top_on_the_structures_mesh": -0.49, "parting_C6–H9_Å": 1.11, "bonded": "C to 1 Si and 2 Zr; C to 1 Zr; H to 1 Zr"}, "top": {"eV_against_the_top_on_the_structures_mesh": 0.0, "parting_C6–H9_Å": 1.46, "bonded": "C to 1 Si and 2 Zr; C to 1 Zr; H to 1 Si"}, "after": {"eV_against_the_top_on_the_structures_mesh": -0.46, "parting_C6–H9_Å": 2.62, "bonded": "C to 1 Si and 2 Zr; C to 1 Zr; H to 1 Si and 1 Zr"}}, "at_the_top": {"bonds_to_the_slab_Å": {"C1–Si(s)": [1.84], "C1–Zr(s)": [2.32, 2.46], "C2–Zr(s)": [2.75], "H9–Si(s)": [1.67]}, "own_bonds_Å": {"C1–C2": 1.4, "C2–H3": 1.11, "C2–C4": 1.42, "C4–H5": 1.09, "C4–C6": 1.39, "C6–H7": 1.09, "C6–H8": 1.09}, "bader_charge_e": -1.6, "bader_charges_e": {"C1": -1.31, "C2": -0.09, "H3": 0.01, "C4": -0.01, "H5": 0.03, "C6": -0.06, "H7": 0.04, "H8": 0.05, "H9": -0.26}, "work_function_eV": {"clean": 4.95, "with_it": 4.39}, "d_band_centre_of_the_bonded_atoms_when_clean_eV": 1.31, "largest_move_of_a_slab_atom_Å": 0.23, "wavenumbers_cm-1": "863i 68 149 164 281 298 346 411 466 512 677 721 777 858 953 1008 1074 1192 1230 1283 1382 1406 1514 2852 3009 3067 3102", "structure_Å": "C1 0.00 0.00 0.54; C2 0.15 -1.03 1.47; H3 -0.72 -1.67 1.74; C4 1.33 -1.29 2.22; H5 1.46 -2.27 2.67; C6 2.34 -0.33 2.34; H7 3.19 -0.53 3.00; H8 2.05 0.72 2.25; H9 3.02 -0.25 1.05; Zr(s) 1.15 1.26 -1.04; Zr(s) -0.82 -1.74 -1.01; Si(s) -1.54 0.87 0.06; Si(s) 3.50 -0.26 -0.55"}}, "run_times": ["a search for a fragment's poses with the learned potential PET-MAD (63 atoms): 403 s on 16 vCPUs (Intel Xeon).", "a search for a step's saddles with the learned potential PET-MAD (63 atoms): 479 s on 16 vCPUs (AMD EPYC).", "rev-vdW-DF2 search for a saddle and its ends in our DFT code, with the learned potential PET-MAD choosing the steps, 2 runs (63 atoms): 202 to 293 s each on 16 vCPUs (AMD EPYC).", "rev-vdW-DF2 relaxation of a slab in our DFT code (54 atoms): 18 s on 16 vCPUs (AMD EPYC).", "rev-vdW-DF2 single point on a slab in our DFT code, with a search for lower electronic states, 3 runs (54 to 63 atoms): 11 to 367 s each on 16 vCPUs (AMD EPYC, Intel Xeon).", "r²SCAN+rVV10 single point on a slab in our DFT code, with a search for lower electronic states, 2 runs (54 to 63 atoms): 105 to 162 s each on 16 vCPUs (Intel Xeon).", "optB88-vdW single point on a slab in our DFT code, with a search for lower electronic states, 2 runs (54 to 63 atoms): 25 to 50 s each on 16 vCPUs (AMD EPYC, Intel Xeon).", "RPBE single point on a slab in our DFT code, with a search for lower electronic states, 2 runs (54 to 63 atoms): 16 to 51 s each on 16 vCPUs (AMD EPYC, Intel Xeon).", "searches for saddles and their ends with a learned potential, and not DFT (63 atoms): 14 s on one shared H100.", "rev-vdW-DF2 force constants of an adsorbate by finite differences in our DFT code, 2 runs (63 atoms): 266 to 274 s each on 16 vCPUs (AMD EPYC, Intel Xeon)."]}